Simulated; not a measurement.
{"formula": "Y2SCl4", "space_group": "C2/c", "property": "refractive index and optical absorption", "method": {"name": "r²SCAN by independent particles, moved to HSE06's gap, without excitons, local fields, phonons or spin–orbit coupling", "program": "dft", "known_error": "In our tests on 54 crystals with direct gaps over 1.2 eV, it missed the refractive index measured below the gap by 3% on average, while Abbe numbers were about a quarter too high, and absorption near the edge was often only half the measured."}, "notes": ["Coordinates of k are in the reciprocal axes of the conventional cell.", "The remaining notes are on the crystal's structure and ground state.", "The gap of a halide in r²SCAN is typically 25 to 35% too narrow, by our tests."], "structure": {"cell": {"a": 15.289, "b": 6.304, "c": 6.85, "beta": 98.04}, "sites": [["Y", "8f", 0.1081, 0.2035, 0.0775], ["S", "4e", 0, 0.9375, 0.25], ["Cl", "8f", 0.0916, 0.4043, 0.4192], ["Cl", "8f", 0.2177, 0.0813, 0.8186]], "relaxed_in": "r²SCAN", "starting_structure": "a calculated one from the Open Quantum Materials Database"}, "values": {"refractive_index_at_long_wavelengths": 2.05, "electronic_permittivity": 4.19, "refractive_index_at_589_nm": 2.11, "refractive_index_at_589_nm_by_polarisation": {"along b": 2.07, "at 4° from a": 2.1, "nearly perpendicular to the ab plane": 2.15}, "birefringence_at_long_wavelengths": 0.064, "birefringence_at_589_nm": 0.075, "abbe_number": 26, "onset_of_direct_absorption_at_1_per_μm_eV": 4.61, "onset_above_band_gap_eV": 0.02, "onset_of_direct_absorption_at_10_per_μm_eV": 4.79, "direct_absorption_at_589_nm_per_μm": 0, "efficiency_of_an_ideal_solar_cell_0.5_μm_thick_by_direct_absorption_percent": 0.0}, "ground_state": {"method": "r²SCAN", "program": "dft", "energy_above_hull_meV_per_atom": 11, "magnetic_order": "none"}, "notes_on_the_results": {"notes": ["Every transition is moved up by 0.67 eV, which makes the least direct gap 4.59 eV, as in HSE06. That is also its band gap.", "The transition across r²SCAN's least direct gap, at the zone-boundary point k = (1, 0, 0), is allowed: its Kane energy 2|p|²/m is 1.27 eV, as a mean over polarisations.", "Some polarisation reaches 1 per μm at 4.59 eV, and at 4.83 eV all of them do, a spread of 0.24 eV. The first polarisation lies nearly perpendicular to the ab plane and the last at 4° from a, 86° apart.", "Up to 12 eV, the mean ε₂, smoothed by 0.1 eV, has a peak of 6.5 at 7.3 eV.", "The onsets share the error of HSE06's gap. In our tests on crystals other than halides to which it gave 4 to 6 eV, HSE06 missed 14 measured band gaps by 0.4 eV on average, nearly always too narrow, and 28 edges of absorption by as much, either way."]}, "run_times": {"this_property": ["HSE06 single point with band energies (14 atoms, 18 k-points, bands at 7 k-points): 28 s on 16 vCPUs (Intel Xeon).", "r²SCAN single point with independent-particle optics (14 atoms, 50 k-points, 137 bands, k·p interpolation between the k-points): 1.9 min on 4 vCPUs (Intel Xeon).", "r²SCAN single point with independent-particle optics (14 atoms, 50 k-points, 1 k-point for the optics, 52 empty bands): 24 s on 4 vCPUs (Intel Xeon).", "Together these used 17 vCPU-minutes."]}}